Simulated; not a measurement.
{"formula": "Cu2ZnSiS4", "space_group": "Pmn2_1", "property": "core-level shift in X-ray photoemission", "of": {"line": "S 2p", "reference": "2H-TaS₂, in space group 194"}, "method": {"name": "r²SCAN without spin–orbit coupling, with a core electron taken out of one atom in a supercell of 32 atoms, and the valence electrons relaxed (ΔSCF). Our own script subtracts the reference crystal's result", "program": "VASP 6.6.1, with our DFT code and pydefect 0.10.1 for a charged supercell's images", "known_error": "In our tests on 31 lines of mostly covalent crystals with a gap and no oxygen or halogen, it missed the measured shifts by 0.3 eV on average, usually too high, and by about 0.9 in diamond, AlN and ZnS, while in ionic oxides most shifts were about 1 eV too high."}, "notes": ["The hole leaves the supercell charged. The screening part includes a correction of +0.37 eV for its periodic images, with the electrons' permittivity of 6.4 to 6.9 that our DFT code gives in r²SCAN.", "Counted from the valence band's top, as the known error's measurements of such crystals are too, a shift tells as much of that top as of the atom's charge. Counted from the Fermi level, as most spectra are, the line would lie higher by up to that top's real distance from the conduction band. The top is r²SCAN's, whose error differs between kinds of state, so a small shift between two crystals with unlike tops may be the functional's.", "The sites of S are numbered as the structure lists them, and a value without a site is the mean over its atoms.", "A positive shift is a higher binding energy than the reference's. The initial-state part is from the level's depth in the ground state, and the screening part is positive where the hole is screened less well than in the reference. Satellites, vibrations and surfaces are left out.", "The level's depth is from the crystal's own cell, and the screening part from two runs of the supercell with the same settings, with the hole and without. There the hole's atom is a species of its own, and the others may have softer PAW files.", "The reference was calculated at its measured structure.", "The remaining notes are on the crystal's structure and ground state.", "r²SCAN puts Cu's and Ag's filled d levels too high, so such a compound's gap is typically 0.6 to 1.1 eV too narrow, and can close."], "structure": {"cell": {"a": 7.311, "b": 6.411, "c": 6.116}, "sites": [["Cu", "4b", 0.248, 0.1718, 0], ["Zn", "2a", 0, 0.3482, 0.4907], ["Si", "2a", 0, 0.6703, 0.9897], ["S", "2a", 0, 0.3554, 0.8739], ["S", "2a", 0, 0.6803, 0.3405], ["S", "4b", 0.2371, 0.8341, 0.8712]], "relaxed_in": "r²SCAN", "starting_structure": "a measured one from the Crystallography Open Database"}, "values": {"binding_energy_from_the_valence_band_top_eV": 162.49, "binding_energy_shift_eV": 1.68, "initial_state_part_eV": 0.95, "screening_part_eV": 0.74, "binding_energy_from_the_valence_band_top_by_site_eV": {"S1": 162.48, "S2": 162.45, "S3": 162.53}, "binding_energy_shift_by_site_eV": {"S1": 1.67, "S2": 1.64, "S3": 1.72}, "initial_state_part_by_site_eV": {"S1": 0.93, "S2": 0.88, "S3": 0.99}, "screening_part_by_site_eV": {"S1": 0.74, "S2": 0.76, "S3": 0.73}, "counted_from": "the valence band's top", "reference_counted_from": "the Fermi level"}, "ground_state": {"method": "r²SCAN", "program": "our DFT code", "energy_above_hull_meV_per_atom": 0, "magnetic_order": "none"}, "run_times": {"this_property": ["Our DFT code, r²SCAN DFPT permittivity and Born charges with their ground state (16 atoms, 72 k-points, 8×8×8 k-mesh for the field's response in a reduced basis): 2.3 min on 16 vCPUs (AMD EPYC).", "pydefect, image-charge correction: 1 s on 4 vCPUs (AMD EPYC).", "Its runs, timed or not, include those on its reference."]}}